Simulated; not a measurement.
{"formula": "CuNiI4", "space_group": "C2", "property": "relaxed structure and formation energy", "method": {"name": "r²SCAN+U+rVV10 (U = 3 eV on Cu and 2.4 eV on Ni)", "program": "dft", "known_error": "On oxides, oxysalts and halides of mono- and divalent Cu in our tests, each left out of the fit of its elements' energies, it missed measured formation enthalpies by 0.02 eV per atom on average. Its competing phases and elements may have used any of our builds. Put on one zero, their energies agreed within 0.13 meV per atom in nine of ten, but about one magnetic run in fifty ended in another state."}, "notes": ["A learned potential took the relaxation's first steps, and DFT finished it. No distortion of lower symmetry was looked for, except any that an order of spins or orbitals brings, so the crystal may be unstable against one.", "The values with spin–orbit coupling rest on a further run, with no atom moved and the spins started along c. All the others leave it out.", "The hull is built from a list of measured and predicted phases of these elements, in the same method. Most of those were relaxed by a learned potential and then loosely by DFT, which in a few left the potential's cell as it was.", "The energies of the metals with a U, and of O₂, F₂ and Cl₂, each have a shift that is fitted to measured formation enthalpies.", "The states at the Fermi level are averaged over about 0.1 eV.", "A label such as I1 counts that element's sites, in the structure's order.", "The formation energy is relative to Cu's fitted energy, Ni's fitted energy and solid I₂.", "Our list of phases has no other structure of this formula, so none was compared.", "r²SCAN+U+rVV10 can choose the wrong magnetic order, or give one to a crystal that really has none.", "With a U, an order of the d orbitals can distort a crystal far more than it really does."], "caution": "Some of these results are doubtful; see the notes after them.", "values": {"formation_energy_eV_per_atom": -0.137, "energy_above_hull_meV_per_atom": 133, "band_gap_eV": 0.0, "states_at_fermi_level_per_eV_per_atom": 0.75, "unenhanced_sommerfeld_coefficient_mJ_per_K2_per_mol_of_atoms": 1.77, "density_g_per_cm3": 5.34, "volume_Å3_per_atom": 32.64, "magnetic_order": "ferromagnetic", "kind_of_order_is_decided_in_this_method": true, "net_moment_μB_per_formula_unit": 1.2, "formation_energy_with_spin_orbit_eV_per_atom": -0.143, "band_gap_with_spin_orbit_eV": 0.0, "states_at_fermi_level_with_spin_orbit_per_eV_per_atom": 0.77, "dimensions_of_bonding": 3, "is_polar": true, "nearest_neighbours_Å": {"Ni–I": 2.55, "Cu–I": 2.56}, "neighbours": {"Cu": "4 I (2 at 2.56 and 2 at 2.57 Å) [CuI₄ tetrahedron, angles 105 to 117°]", "Ni": "4 I (2 at 2.55 and 2 at 2.58 Å) [NiI₄ tetrahedron, angles 105 to 126°]", "I1": "1 Ni at 2.55 Å and 1 Cu at 2.57 Å (Ni–I–Cu 102°)", "I2": "1 Cu at 2.56 Å and 1 Ni at 2.58 Å (Cu–I–Ni 107°)"}, "shortest_distances_of_other_pairs_Å": {"Cu–Ni": 3.97}, "lowest_mixture_of_other_formulas": [{"formula": "NiI2", "space_group": "R-3m", "share_of_atoms": 0.5, "formation_energy_eV_per_atom": -0.283, "structure_is_from": "the Materials Project"}, {"formula": "Cu4I5", "space_group": "I-4", "share_of_atoms": 0.375, "formation_energy_eV_per_atom": -0.343, "structure_is_from": "OQMD"}, {"formula": "I2", "share_of_atoms": 0.125}], "energy_above_that_mixture_meV_per_atom": 133}, "structure": {"cell": {"a": 8.329, "b": 10.904, "c": 5.943, "beta": 133.48}, "sites": [["Cu", "2a", 0, 0, 0], ["Ni", "2b", 0, 0.264, 0.5], ["I", "4c", 0.2434, 0.8697, 0.9727], ["I", "4c", 0.2484, 0.623, 0.4931]], "relaxed_in": "r²SCAN+U+rVV10 (U = 3 eV on Cu and 2.4 eV on Ni)", "before_relaxation": {"source": "a calculated one from the Alexandria database", "space_group": "I-4", "cell": {"a": 6.283, "c": 11.236}, "sites": [["Cu", "2a", 0, 0, 0], ["Ni", "2c", 0, 0.5, 0.25], ["I", "8g", 0.2291, 0.2578, 0.1257]]}}, "notes_on_the_results": {"notes": ["The crystal's relaxation began in space group I-4 with 6 atoms in the primitive cell, and didn't keep that symmetry.", "Through its 4 I, Cu shares corners with 4 Ni. Through its 4 I, Ni shares corners with 4 Cu.", "Occupations of the d shells' natural orbitals, out of 1 for each spin, with U = 3 eV on Cu and 2.4 eV on Ni: Cu, majority 1.00 × 2, 0.99 × 2, 0.98 and minority 1.00, 0.99, 0.98, 0.97, 0.93; Ni, majority 1.00 × 2, 0.99 × 3 and minority 1.00, 0.99 × 2, 0.27, 0.22.", "The electrons with a U may settle in several states, and this is the lowest that a search found in this cell. The orbitals with a U have less symmetry than the starting structure, and the atoms were free to follow.", "The crystal comes out as a metal with its U, which suits insulators: a U favours moments, and an order of charges or orbitals that would open a gap can be missed."]}, "run_times": {"relaxation_and_ground_state": ["The learned potential PET-OMat, first guess at the structure, which DFT may not use (6 atoms): 8 s on 4 vCPUs (AMD EPYC).", "r²SCAN+U+rVV10 single point, 9 runs (6 atoms): from 17 s to 57 s (both of those: 4×4×4 k-mesh, spin-polarised) on 4 vCPUs (Intel Xeon), summing to 6.2 min.", "r²SCAN+U+rVV10 single point, 15 runs (spin-polarised): from 17 s (6 atoms, 160 k-points, light settings) to 6.4 min (24 atoms, 112 k-points) on 16 vCPUs (Intel Xeon), summing to 17 min.", "r²SCAN+U+rVV10 search for the lowest filling of the orbitals, 3 runs (6 atoms, spin-polarised, light settings): from 45 s (3×3×3 k-mesh) to 4.5 min (16 k-points) on 4 vCPUs (Intel Xeon), summing to 6.5 min.", "r²SCAN+U+rVV10 relaxation, 6 runs (spin-polarised): from 79 s (6 atoms, 200 k-points, 9 steps) to 3.6 min (6 atoms, 504 k-points, 5 steps) on 16 vCPUs (Intel Xeon), summing to 15 min.", "r²SCAN+U+rVV10 single point with band energies (6 atoms, 448 k-points, bands at 654 k-points, spin-polarised): 1.8 min on 16 vCPUs (Intel Xeon).", "r²SCAN+U+rVV10 single point with density of states (6 atoms, 5×5×5 k-mesh, 10×10×10 k-mesh for the density of states, spin-polarised): 44 s on 16 vCPUs (Intel Xeon).", "r²SCAN+U+rVV10+SOC single point with density of states (6 atoms, 5×5×5 k-mesh, 10×10×10 k-mesh for the density of states): 3.0 min on 16 vCPUs (Intel Xeon).", "Together these used 11 vCPU-hours."]}}